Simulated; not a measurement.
{"property": "adsorption energy", "adsorbate": "ZnEt2", "adsorbate_name": "diethylzinc", "adsorbate_formula": "C4H10Zn", "surface": "bare C54-TiSi₂(001)", "series": ["Adsorption of ZnEt2 on bare silicides and aluminides, changing the compound"], "definition": "The energy of the slab with one adsorbate, less those of the relaxed clean slab and the free adsorbate, so that a negative one means binding. It has no zero-point, thermal or spin–orbit term.", "method": "Plane-wave PAW DFT, with a dipole correction and Gaussian smearing of 0.2 eV, extrapolated to none. r²SCAN+rVV10 relaxed the slabs at a cutoff of 570 eV with a shifted 2×2 mesh, and their energies are single points with a Γ-centred 3×3 mesh. rev-vdW-DF2, vdW-DF2 and optB88-vdW each relaxed the lowest structure and its references again, with no search of its own (so a looser form may be lower in it) and with the slab scaled to its own lattice, at 510 eV (570 for vdW-DF2 and optB88-vdW). The free adsorbate is in a box, at Γ with 0.01 eV of smearing, relaxed from a conformer that the learned potential OrbMol chose. The DFT code's cutoffs are the middle of a smooth edge, and its single points have its search for lower electronic states. The slab's runs have no spin.", "slab": "The slab was cut from the bulk crystal, with 4 atomic layers. The lowest 2 are held at the bulk's places. Its cell has 32 Ti and 64 Si, and one adsorbate on one side, which is 0.64 per nm².", "search": "The learned potential PET-MAD with D3 and another learned potential proposed poses from 240 starts and 48 further moves. DFT took a few steps in 10 trials, and went on to relax 3. The search was for the whole molecule, and didn't look for its reactions, whose products may lie much lower. Starts were put in contact, so a barrier may lie between the gas and a structure here.", "known_errors": "This sort of face wasn't checked against measurements. On others r²SCAN+rVV10 mostly bound small adsorbates too strongly, with mean errors of 23% for atoms, radicals and CO on bare metals, 31% for other molecules there and 41% on bare conducting compounds. Against the RPA on its own structures, on Cu, Ru, Mo and TiN, r²SCAN+rVV10 bound molecules more strongly by 0.42 eV on average (44%, in 38 cases), and atoms and radicals by 0.45 eV (12%, in 17). rev-vdW-DF2 did so by 21% and 13%. In 70 random cases, two searches that were at least as thorough as this one differed by over 0.05 eV in five (by up to 1.2 eV, or about 50%), and in a sixth only one of them found a minimum with the molecule whole. So a lower structure is missed in a few per cent or more. In 25 cases, 1.3 to 2 times the area moved the energy by 0.02 eV on average (1%), and 0.19 at most. On ten metallic faces two more held layers moved CO's and O's energies by 0.06 eV on average (2%), and by 0.13 at most.", "notes": ["This four-layer slab takes a slight (2×1) distortion, which is calculated and not a measured one.", "The energies here count from a higher, metastable form."], "adsorption_energy_eV": {"r²SCAN+rVV10": -2.32, "rev-vdW-DF2": -1.99, "vdW-DF2": null, "optB88-vdW": null}, "why_null": {"vdW-DF2": "The slab doesn't keep its form in that functional, where atoms of the clean one moved by up to 1.0 Å.", "optB88-vdW": "The slab doesn't keep its form in that functional, where atoms of the clean one moved by up to 1.0 Å."}, "agreement": "The 2 functionals agree on the sign. They span 0.33 eV, or 14% of r²SCAN+rVV10's value.", "log10_of_the_desorption_rate_per_s": {"about": "Only an estimate, which takes the binding energy for the barrier. Its prefactor of 1e16 per second is assumed, and could be off by two or three powers of ten. Each 0.1 eV of error in the energy is about another, and r²SCAN+rVV10 mostly binds too strongly, so the true rate is probably higher, and may lie outside the range. A reaction may come first.", "150 °C": {"r²SCAN+rVV10": -12, "range_over_the_functionals": [-12, -8]}, "300 °C": {"r²SCAN+rVV10": -4, "range_over_the_functionals": [-4, -1]}}, "in_r²SCAN+rVV10": {"geometry": {"about": "A bond here is a distance within 0.4 Å of the sum of two covalent radii, or 0.3 Å with H.", "binding": "Its Zn is bonded to 2 Si and 2 Ti of the surface; 2 of its H are each bonded to 1 Ti of the surface; 2 of its C are each bonded to 1 Ti of the surface.", "bonds_to_the_surface": {"adsorbate Zn (which had bonds to 2 C) to surface Ti": {"ang": [2.76, 2.76], "bond_index_ICOBI": [0.09, 0.09]}, "adsorbate Zn (which had bonds to 2 C) to surface Si": {"ang": [2.42, 2.42], "bond_index_ICOBI": [0.18, 0.18]}, "adsorbate H (which had bonds to 1 C) to surface Ti": {"ang": [2.1, 2.1], "bond_index_ICOBI": [0.06, 0.06]}, "adsorbate C (which had bonds to 1 C, 2 H and 1 Zn) to surface Ti": {"ang": [2.57, 2.57], "bond_index_ICOBI": [0.25, 0.25]}}, "height_of_its_lowest_Zn_over_the_outermost_Si_and_Ti_ang": 1.77, "its_most_changed_bonds_free_and_adsorbed_ang": {"Zn–C": [[1.93, 2.039], [1.93, 2.039]], "C–H": [[1.096, 1.118], [1.096, 1.118], [1.094, 1.096], [1.092, 1.093]]}, "angles_free_and_adsorbed_deg": {"at its bonded Zn": [[179.8], [127.1]]}, "largest_move_in_the_slab_but_for_H_ang": {"Si": 0.25}, "shortest_distance_to_its_periodic_images_ang": 7.54}, "parts_of_the_energy_eV": {"straining_the_slab": 0.36, "straining_the_adsorbate": 0.82, "joining_the_two_in_those_shapes": -3.5}, "rVV10's_term_within_the_whole_eV": -0.49, "bader_charges_e": {"net_on_the_adsorbate's_atoms": -0.46, "at_its_closest_bonds_before_and_after": {"adsorbate Zn (which had bonds to 2 C)": [0.78, 0.46], "surface Si": [-0.58, -0.58], "adsorbate H (which had bonds to 1 C)": [-0.03, -0.1], "adsorbate C (which had bonds to 1 C, 2 H and 1 Zn)": [-0.31, -0.36]}}, "dipole_of_the_free_adsorbate_debye": 0.04, "work_function_clean_and_covered_eV": [3.84, 3.71], "d_band_centre_of_the_clean_site_from_the_fermi_level_eV": {"Ti": 0.97}, "structure": {"about": "In Å, from the slab's nearest atom, with z along the outward normal.", "cell_ang": [[12.547, 0.0, 0.0], [-1.763, 12.492, 0.0], [0.0, 0.0, 30.0]], "adsorbate": ["Zn 0.44 2.19 1.63", "C -1.33 0.58 3.36", "C -0.05 0.43 2.54", "H -1.54 -0.31 3.97", "H -1.26 1.43 4.05", "H -2.20 0.75 2.73", "H -0.10 -0.56 2.02", "H 0.82 0.29 3.19", "C 2.21 3.80 3.36", "C 0.93 3.95 2.54", "H 3.08 3.62 2.73", "H 2.42 4.69 3.97", "H 2.14 2.95 4.04", "H 0.06 4.08 3.19", "H 0.97 4.94 2.03"], "nearest_atoms_of_the_slab": ["Ti 0.00 0.00 0.00", "Ti 0.88 4.38 0.00", "Si -1.18 2.57 -0.13", "Si 2.06 1.81 -0.13", "Si 3.68 3.83 -0.19", "Si -2.80 0.55 -0.19", "Si 0.77 -2.51 -0.15", "Si 0.11 6.89 -0.15", "Si -1.76 -2.46 -0.16", "Si 2.64 6.84 -0.16", "Si -1.94 4.98 -0.14", "Si 2.82 -0.61 -0.14"]}}, "as_the_other_functionals_relaxed_it": {"rev-vdW-DF2": {"lattice_longer_by_percent": 0.6, "bond_from_its_Zn_to_Ti_ang": 2.79}}, "orbital_levels_from_the_vacuum_eV": {"about": "An empty level within 1.2 eV of the vacuum is left out.", "r²SCAN+rVV10": {"free_adsorbate": {"highest_filled": -5.64}}}, "runs_below": "They are those on the slab with its adsorbate, and any that ran out of memory. The references' had like inputs, and are left out with their warnings. The first steps were stopped after six on purpose, which the DFT code can call a failure.", "run_times": ["run in the DFT code that needed more memory: 34 s on 8 vCPUs (AMD EPYC).", "relaxations with a learned potential, and not DFT (111 atoms): 25 s on one shared H100.", "search for poses with the learned potential PET-MAD-S 1.6.0 and D3 (111 atoms): 1,205 s on 16 vCPUs (Intel Xeon).", "r²SCAN+rVV10 first steps from several poses in the DFT code, 3 runs (111 atoms): 928 to 1,258 s each on 8 vCPUs (AMD EPYC, Intel Xeon).", "r²SCAN+rVV10 relaxation, 3 runs (111 atoms): 96 to 217 s each on 8 vCPUs (AMD EPYC).", "r²SCAN+rVV10 single point, 3 runs (111 atoms): 232 to 450 s each on 16 vCPUs (AMD EPYC, Intel Xeon).", "rev-vdW-DF2 relaxation (111 atoms): 415 s on 8 vCPUs (AMD EPYC).", "rev-vdW-DF2 single point (111 atoms): 78 s on 16 vCPUs (AMD EPYC).", "vdW-DF2 relaxation (111 atoms): 619 s on 8 vCPUs (AMD EPYC).", "vdW-DF2 single point (111 atoms): 112 s on 16 vCPUs (Intel Xeon).", "optB88-vdW relaxation (111 atoms): 526 s on 8 vCPUs (AMD EPYC).", "optB88-vdW single point (111 atoms): 181 s on 16 vCPUs (Intel Xeon)."]}